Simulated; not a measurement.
{"formula": "LaScRhSi2", "space_group": "I-4m2", "property": "electric field gradients and quadrupole couplings", "method": {"name": "r²SCAN", "program": "dft", "known_error": "In our tests on 74 crystals, 83 quadrupole couplings of various elements lay typically 10% from the measured ones, and within 25% four times in five, though small ones can be far off."}, "notes": ["The gradients are for atoms at rest. Vzz is the tensor's principal value of largest size. A coupling is the size of eQVzz/h, for the isotope's tabulated quadrupole moment Q (Stone, IAEA, INDC(NDS)-0833, 2021)."], "caution": "Some of these results are doubtful; see the notes after them.", "structure": {"cell": {"a": 4.199, "c": 11.108}, "sites": [["La", "2a", 0, 0, 0], ["Sc", "2c", 0, 0.5, 0.25], ["Rh", "2d", 0, 0.5, 0.75], ["Si", "4e", 0, 0, 0.3904]], "relaxed_in": "r²SCAN", "starting_structure": "a calculated one from the Alexandria database"}, "values": {"sites": {"La": {"Vzz_1e21_V_per_m2": 0.2, "asymmetry": 0.0, "isotope": "139La", "quadrupole_coupling_size_MHz": 1.01, "highest_NQR_line_MHz": 0.217}, "Sc": {"Vzz_1e21_V_per_m2": 1.32, "asymmetry": 0.0, "Vzz_axis": "along c", "isotope": "45Sc", "quadrupole_coupling_size_MHz": 7.02, "highest_NQR_line_MHz": 1.5}, "Rh": {"Vzz_1e21_V_per_m2": 0.96, "asymmetry": 0.0}, "Si": {"Vzz_1e21_V_per_m2": -3.92, "asymmetry": 0.24}}}, "ground_state": {"method": "r²SCAN", "program": "dft", "energy_above_hull_meV_per_atom": 72, "magnetic_order": "none"}, "notes_on_the_results": {"notes": ["At La, Rh and Si, a coarser mesh of k-points may change the gradient by up to a quarter, or by 0.04 × 10²¹ V/m² where it is small."]}, "run_times": {"this_property": ["r²SCAN single point with electric field gradients, 2 runs (5 atoms): 21 s (1,944 k-points) and 33 s (4,000 k-points) on 4 vCPUs (AMD EPYC)."]}}